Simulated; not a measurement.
{"formula": "Li2AgPuBr8", "space_group": "P-1", "property": "a calculation that gave no result", "of": {"calculation": "an absorption spectrum", "settings": {"gap": "HSE06", "wavelength": 589, "thickness": 500}}, "method": {"name": "an absorption spectrum, for the crystal as relaxed in r²SCAN+rVV10", "program": "dft"}, "notes": ["The remaining notes are on the crystal's structure and ground state.", "A partly filled 5f shell has several states in r²SCAN, and a calculation can end in one that is up to 0.1 eV per atom above the lowest, with another gap and another ranking of the magnetic orders.", "r²SCAN+rVV10 can choose the wrong magnetic order, or give one to a crystal that really has none."], "caution": "The crystal's structure or ground state is in some doubt; see the notes after the results.", "structure": {"cell": {"a": 6.448, "b": 6.804, "c": 7.919, "alpha": 88.14, "beta": 88.66, "gamma": 81.02}, "sites": [["Li", "2i", 0.4643, 0.4616, 0.2464], ["Ag", "1a", 0, 0, 0], ["Pu", "1b", 0, 0, 0.5], ["Br", "2i", 0.208, 0.1608, 0.7555], ["Br", "2i", 0.2577, 0.1585, 0.2718], ["Br", "2i", 0.257, 0.6385, 0.5109], ["Br", "2i", 0.2897, 0.6771, 0.0015]], "relaxed_in": "r²SCAN+rVV10", "starting_structure": "a calculated one from the Alexandria database"}, "ground_state": {"method": "r²SCAN+rVV10", "program": "dft", "energy_above_hull_meV_per_atom": 54, "magnetic_order": "antiferromagnetic"}, "notes_on_the_results": {"notes": ["It was stopped before it finished.", "The remaining notes are on the crystal's structure and ground state.", "The ground state's moments on plutonium are the spins alone, without the orbital moments that spin–orbit coupling brings. The real moments on plutonium, and their order, may be quite different, or they may vanish.", "In r²SCAN+rVV10, a gap as narrow as this crystal's is often half the real one, or less."]}, "run_times": {"this_calculation": ["r²SCAN+rVV10 single point with independent-particle optics, unfinished (24 atoms, 140 k-points, 145 empty bands, spin-polarised): 5.0 h on 16 vCPUs (Intel Xeon)."]}}